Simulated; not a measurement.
{"formula": "ErMoO4Cl", "space_group": "C2/m", "property": "point defect", "of": {"defect": "interstitial O"}, "method": {"name": "HSE06 supercell at one k-point, with the atoms held where r²SCAN left them after a search in PBEsol, and corrected for its size", "program": "VASP 6.6.1, with our DFT code for the band gap and the permittivities, and pydefect 0.10.1 for the correction", "known_error": "This sort of defect wasn't checked systematically, but donors' levels deeper than 0.1 eV were 0.3 eV from measured ones on average, and anion vacancies' 0.5 eV; it binds localised holes less deeply than our study in r²SCAN, by up to 2 eV in the widest gaps."}, "notes": ["Charges from +2 to −2 were calculated, in a supercell of 56 atoms whose images lie 9.9 Å apart. There, at one mean-value k-point, away from Γ, VASP relaxed 16 defect structures with PBEsol, and then, with r²SCAN, the best at each charge that the defect held. A relaxation stops, often at its first step in the second functional, once it is predicted to gain under 4 meV more in the first or 8 meV in the second, and that gain is counted. One that runs out of steps may have up to 50 meV left. The size correction (after Kumagai and Oba) uses a static permittivity of 8.2 to 10.2 by axis.", "Each charge's spin was chosen at a k-point that splits degenerate levels, and in PBEsol unless another came close there, so a higher one may be the true one. Only its likeliest places were calculated, so a lower one may have been missed. Only the nearest neighbours are listed, so longer bonds may be left out.", "The remaining notes are on the crystal's structure and ground state.", "Er is calculated as trivalent, with its 4f electrons held in the core, so their moment and levels are left out. Its PAW file is pslibrary's, regenerated with an added f projector that was set by agreement with VASP.", "The gap in r²SCAN is usually too narrow, but the 4f levels that are left out, above all Pr's and Tb's, can really lie inside a wide gap, and make the real one narrower still."], "caution": "Some of these results are doubtful; see the notes after them.", "structure": {"cell": {"a": 10.157, "b": 7.162, "c": 6.785, "beta": 107.41}, "sites": [["Er", "4i", 0.2229, 0, 0.1105], ["Mo", "4i", 0.3626, 0, 0.7314], ["O", "4i", 0.2954, 0, 0.4636], ["O", "4i", 0.4569, 0, 0.1989], ["O", "8j", 0.2006, 0.309, 0.1534], ["Cl", "4i", 0.0093, 0, 0.7645]], "relaxed_in": "r²SCAN", "starting_structure": "a calculated one from the Materials Project"}, "values": {"host_band_gap_eV": 3.76, "stable_charges": [2, 1, 0, -2], "transition_levels": [{"charges": "+2/+1", "above_valence_band_eV": 0.72, "below_conduction_band_eV": 3.04}, {"charges": "+1/0", "above_valence_band_eV": 0.92, "below_conduction_band_eV": 2.84}, {"charges": "0/-2", "above_valence_band_eV": 2.01, "below_conduction_band_eV": 1.75}]}, "ground_state": {"method": "r²SCAN", "program": "our DFT code", "energy_above_hull_meV_per_atom": 0, "magnetic_order_without_4f_moments": "none"}, "notes_on_the_results": {"notes": ["VASP then ran HSE06 on five of the defect's structures and on the perfect cell, with the atoms held. Those are the states that were stable in r²SCAN or might become so, and the hybrid hasn't tested any other charge. The valence-band top is the perfect cell's highest level, moved by r²SCAN's step from its k-point to the true top, and the gap of 3.8 eV is HSE06's by our DFT code. The 4f electrons of Er are held in the core, so any band edge, level or trapping that they would bring is left out.", "As the Fermi level rises through the gap, the defect's charge goes from +2 to +1, then 0, then −2. (+2/+1) lies 0.72 eV above the valence-band top and 3.04 eV below the conduction-band bottom. (+1/0) lies 0.92 eV above the valence-band top and 2.84 eV below the conduction-band bottom. (0/−2) lies 2.01 eV above the valence-band top and 1.75 eV below the conduction-band bottom. It takes more than one electron at once (negative U), and there the charge −1 lies 0.34 eV higher.", "Counting from the valence-band top, the study from r²SCAN's energies, in the same gap, has (+2/+1) at 0.52 eV; (+1/0) at 0.87 eV; (0/−1) unsettled at 1.75 eV; (−1/−2) at 2.00 eV. That study's energy at a charge of −1 isn't plain r²SCAN's, whose self-interaction tends to spread a carrier. The trapped hole's energy is taken from its orbital, as calculated in the same structure without that carrier.", "At a charge of −2, it has 1 Mo at 1.79 Å and 1 Er at 2.23 Å, and one Cl atom has moved 0.7 Å away from it. At a charge of 0, it has 1 Cl at 1.65 Å. At a charge of +1, with one unpaired electron and 69% of the atoms' spin on one O, it has 1 Cl at 1.60 Å. At a charge of +2, it has 2 Cl at 1.70 to 1.76 Å, and one Cl atom has moved 1.6 Å off its site.", "At a charge of −1, HSE06 leaves a force of 1.1 eV/Å, net of any in the perfect cell, on an atom of a localised state that misses being stable by 0.34 eV, so that state might gain up to some tenths of an eV by relaxing. With self-interaction taken out, the study in r²SCAN traps a hole 2.00 eV from the valence-band top, at a charge of −1. Methods can differ by half an eV or more on such a carrier, even on one structure.", "The charge +1 is stable by only 0.10 eV, which is within this method's error, so it may not be stable at all. In the study in r²SCAN, the last hole at a charge of +2 and +1 is bound hardly more deeply, if at all, than one that traps itself in the perfect crystal, which gains 0.87 eV with its self-interaction avoided. So it may belong or pass to the host, and those charges may not be stable. In such a compound of Mo, HSE06's gap may be too wide as well as too narrow, and the levels' depths err with it."]}, "run_times": {"this_property": ["Our DFT code, r²SCAN single point (14 atoms, 48 k-points): 9 s on 4 vCPUs (AMD EPYC).", "Our DFT code, HSE06 single point with band energies (14 atoms, 48 k-points, bands at 5 k-points): 2.3 min on 16 vCPUs (AMD EPYC).", "Our DFT code, r²SCAN single point with band energies (14 atoms, 84 k-points, bands at 4 k-points): 12 s on 4 vCPUs (AMD EPYC).", "Our DFT code, r²SCAN DFPT Γ-point phonons, permittivity and Born charges with their ground state (14 atoms, 48 k-points): 4.8 min on 16 vCPUs (AMD EPYC).", "pydefect, finite-size charge corrections, 28 runs: 2 to 7 s each on 4 vCPUs, summing to 85 s.", "Its runs, timed or not, include those on the perfect crystal, and the semilocal search for the defect's structures."]}}